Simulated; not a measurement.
{"formula": "CaPuV2O8", "space_group": "I-4m2", "property": "refractive index and optical absorption", "method": {"name": "r²SCAN by independent particles, moved to HSE06's gap, without excitons, local fields, phonons or spin–orbit coupling", "program": "dft", "known_error": "We have no test on magnets, and in our tests on 54 other crystals with direct gaps over 1.2 eV, it missed the refractive index measured below the gap by 3% on average."}, "notes": ["In a magnet one shift for all transitions is crude, and those within an ion's own shell, which colour many such crystals, are missing. Its magnetic order, with its orbitals, has less symmetry than the given structure, and so adds to any difference between polarisations. Domains, or warmth, would average that part out. With Pu, spin–orbit coupling could lower the edge by anything from almost nothing to about 1.2 eV, and no value from this spectrum is corrected for that. If p, d or f levels of Pu form a band edge, spin–orbit coupling mixes them, which can brighten a weak or forbidden transition, though not one that parity forbids. r²SCAN misplaces the f levels of Pu, so the transitions from or to them are unreliable.", "Spin–orbit coupling, which is left out, splits a partly filled f shell, and may change the gap and this spectrum markedly.", "The onsets share the error of HSE06's gap. We have no test on such magnets, and in our tests on four magnetic dioxides of actinides HSE06 missed the measured gap by 0.3 eV on average.", "Coordinates of k are in the reciprocal axes of the conventional cell.", "The remaining notes are on the crystal's structure and ground state.", "A partly filled 5f shell has several states in r²SCAN, and a calculation can end in one that is up to 0.1 eV per atom above the lowest, with another gap and another ranking of the magnetic orders.", "r²SCAN puts the filled 5f levels of plutonium too high and the empty ones too low, so the real gap may be much wider than r²SCAN's, as it was by 1.5 to 2 eV in our tests of three dioxides.", "r²SCAN can choose the wrong magnetic order, or give one to a crystal that really has none."], "caution": "Some of these results are doubtful; see the notes after them.", "values": {"refractive_index_at_long_wavelengths": 2.09, "electronic_permittivity": 4.35, "refractive_index_at_589_nm": 2.16, "refractive_index_at_589_nm_by_polarisation": {"across c": 2.09, "along c": 2.28}, "birefringence_at_long_wavelengths": 0.183, "birefringence_at_589_nm": 0.2, "abbe_number": 19, "onset_of_direct_absorption_at_1_per_μm_eV": 3.28, "onset_above_band_gap_eV": 0.01, "onset_of_direct_absorption_at_10_per_μm_eV": 3.41, "direct_absorption_at_589_nm_per_μm": 0, "efficiency_of_an_ideal_solar_cell_0.5_μm_thick_by_direct_absorption_percent": 2.3}, "structure": {"cell": {"a": 7.189, "c": 6.31}, "sites": [["Ca", "2a", 0, 0, 0], ["Pu", "2c", 0, 0.5, 0.25], ["V", "2b", 0, 0, 0.5], ["V", "2d", 0, 0.5, 0.75], ["O", "8i", 0.1875, 0, 0.6666], ["O", "8i", 0.3216, 0, 0.0713]], "relaxed_in": "r²SCAN", "starting_structure": "a calculated one from the Alexandria database"}, "ground_state": {"method": "r²SCAN", "program": "dft", "energy_above_hull_meV_per_atom": 0, "magnetic_order": "ferromagnetic", "kind_of_order_is_decided_in_this_method": false}, "notes_on_the_results": {"notes": ["Every transition is moved up by 1.63 eV, which makes the least direct gap 3.28 eV, as in HSE06. That is also its band gap, to within 0.02 eV.", "The transition across r²SCAN's least direct gap, at the zone-boundary point k = (0.5, 0.5, 0), is weak: its Kane energy 2|p|²/m is 0.02 eV, as a mean over polarisations (0.01 across c and 0.03 along c). No transition at that point up to 3.0 eV higher has a mean Kane energy of 1 eV.", "The polarisations' onsets lie close together: their spread, from where one reaches 1 per μm to where all do, is 0.02 eV.", "Up to 10 eV, the mean ε₂, smoothed by 0.1 eV, has peaks of 1.0 at 3.5 eV, 4.9 at 6.4 eV and 5.4 at 8.4 eV.", "The order of its spins splits polarisations that the given structure makes alike, so the spread of the onsets is unsure, and the birefringence may owe something to that order.", "The remaining notes are on the crystal's structure and ground state.", "The ground state's moments on plutonium are the spins alone, without the orbital moments that spin–orbit coupling brings. The real moments on plutonium, and their order, may be quite different, or they may vanish.", "The magnetic order is undecided, since the lowest states are too close to rank with confidence.", "The gap depends on the order: in r²SCAN and on the same k-points, another state, with opposed spins and no net moment, has a gap that is 0.10 eV wider.", "A distortion to a lower symmetry strains the crystal by up to 0.2% and shifts atoms by up to 0.04 Å, which is averaged out in the structure that is given."]}, "run_times": {"this_property": ["HSE06 single point with band energies, 2 runs (12 atoms, 45 k-points, bands at 6 k-points, spin-polarised): 2.0 to 3.5 min each on 16 vCPUs (Intel Xeon).", "PBEsol+U single point, 2 runs (12 atoms, 16 k-points, spin-polarised): 15 to 26 s each on 4 vCPUs (Intel Xeon).", "PBEsol+U search for the lowest filling of the orbitals (12 atoms, 16 k-points, spin-polarised, light settings): 38 s on 4 vCPUs (Intel Xeon).", "r²SCAN single point with independent-particle optics, 2 runs (12 atoms, 256 k-points, spin-polarised): 69 s (1 k-point for the optics, 45 empty bands) and 5.8 min (63 empty bands, k·p interpolation between the k-points) on 16 vCPUs (Intel Xeon).", "Together these used 3.4 vCPU-hours."]}}